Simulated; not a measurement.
{"formula": "Al10Ge2O19", "space_group": "Cmc2_1", "property": "surface energy and band edges", "of": {"face": "(0 0 1)", "terminations": ["2 O (out of GeO2), with 2 Al at 0.89 Å, O at 1.22 Å, O at 1.45 Å, 2 Al at 2.01 Å, O at 2.39 Å, O at 2.48 Å, O at 2.57 Å, O (out of 3 O) at 2.86 Å and Al at 3.33 Å beneath it as cut", "2 O (out of 3 O), with 2 Al at 0.54 Å, 2 O at 1.09 Å, O at 1.21 Å, Al at 2.03 Å, GeO2 at 2.21 Å, 2 O at 2.31 Å, Ge (out of GeO2) at 2.82 Å, 2 O at 3.00 Å, Al at 3.09 Å, Al at 3.19 Å, Al at 3.32 Å, 3 O at 3.85 Å and O at 4.07 Å beneath it as cut"]}, "method": {"name": "r²SCAN on a slab", "program": "dft"}, "notes": ["The cut isn't flat, but goes round some atoms.", "The cut breaks 10.1 Al–O (1.71 to 1.94 Å) and 1.1 Ge–O (2.13 Å) bonds per nm², for the two new faces together.", "The slab's two sides differ, so its energy and stress are their means, and any pair of numbers is in the order of the terminations.", "The slab is bare and stoichiometric. A learned potential (PET-OMat) chose its cut.", "The remaining notes are on the crystal's structure and ground state.", "The gap in r²SCAN is typically 20 to 30% too narrow, by our tests."], "caution": "Some of these results are doubtful; see the notes after them.", "structure": {"cell": {"a": 5.866, "b": 30.504, "c": 7.754}, "sites": [["Al", "4a", 0, 0.0236, 0], ["Al", "4a", 0, 0.0986, 0.3449], ["Al", "4a", 0, 0.2767, 0.0299], ["Al", "4a", 0, 0.3557, 0.3635], ["Al", "4a", 0, 0.4016, 0.8438], ["Al", "4a", 0, 0.4716, 0.5138], ["Al", "8b", 0.2431, 0.4411, 0.1712], ["Al", "8b", 0.2472, 0.3147, 0.6992], ["Ge", "4a", 0, 0.118, 0.9658], ["Ge", "4a", 0, 0.2552, 0.3871], ["O", "4a", 0, 0.0257, 0.6053], ["O", "4a", 0, 0.0758, 0.1267], ["O", "4a", 0, 0.0982, 0.7579], ["O", "4a", 0, 0.1535, 0.2719], ["O", "4a", 0, 0.2254, 0.139], ["O", "4a", 0, 0.282, 0.5899], ["O", "4a", 0, 0.3033, 0.2409], ["O", "4a", 0, 0.3428, 0.8011], ["O", "4a", 0, 0.4022, 0.2446], ["O", "4a", 0, 0.4275, 0.6506], ["O", "4a", 0, 0.4753, 0.0988], ["O", "8b", 0.2447, 0.1524, 0.9885], ["O", "8b", 0.2468, 0.0893, 0.4586], ["O", "8b", 0.2463, 0.2764, 0.8996], ["O", "8b", 0.249, 0.468, 0.3876]], "relaxed_in": "r²SCAN", "starting_structure": "a calculated one from the Materials Project", "slab": {"atoms": 186, "thickness_A": 23.3, "surface_cell": {"a": 5.87, "b": 15.53, "gamma": 100.9}}}, "values": {"mean_surface_energy_J_per_m2": null, "ionisation_energy_eV": null, "electron_affinity_eV": null}, "ground_state": {"method": "r²SCAN", "program": "dft", "energy_above_hull_meV_per_atom": 67, "magnetic_order": "none"}, "notes_on_the_results": {"notes": ["As cut, the slab has an electric field inside, from a polar cut or from charge that passes between its sides, and it wasn't relaxed. Another termination of this face needn't have one. Such a field tilts a slab's levels, and makes its energy depend on its thickness. So its figures are unreliable, and none is given as a value."], "on_the_method": {"known_error": "None applies, since it gives no value."}}, "run_times": {"this_property": ["The learned potential PET-OMat, first guess at the structure, which DFT may not use (62 atoms): 29 s on 4 vCPUs (AMD EPYC).", "The learned potential PET-OMat, screening and relaxations of candidate slabs, 6 runs: from 4.2 min (at most 128 atoms, 1 face) to 12 min (at most 200 atoms, 7 faces) on 16 vCPUs, summing to 45 min.", "r²SCAN single point, 20 runs: from 14 s (62 atoms, 24 k-points) to 12 min (186 atoms, 40 k-points, cell with vacuum) on 16 vCPUs (AMD EPYC), summing to 74 min.", "r²SCAN single point (62 atoms, 6 k-points, cell with vacuum): 39 s on 4 vCPUs (AMD EPYC).", "r²SCAN single point, 2 runs (62 atoms): 29 s (32 k-points) and 5.2 min (400 k-points) on 16 vCPUs.", "r²SCAN single point, 2 runs (62 atoms): 7 s (350 k-points) and 7 s (360 k-points) on one H100 GPU.", "r²SCAN single point, 2 runs: 71 s (62 atoms, 30 k-points) and 3.0 min (124 atoms, 6 k-points, cell with vacuum) on 4 vCPUs (Intel Xeon 6975P-C).", "r²SCAN relaxation in a fixed cell (124 atoms, 6 k-points, cell with vacuum, 7 steps): 6 s on one H100 GPU.", "r²SCAN relaxation in a fixed cell, 3 runs (cell with vacuum): from 24 s (62 atoms, 9 k-points, 7 steps) to 2.7 min (186 atoms, 6 k-points, 7 steps) on 16 vCPUs (AMD EPYC), summing to 4.3 min.", "r²SCAN single point with band energies, 3 runs: from 13 s (62 atoms, 15 k-points, bands at 1 k-point) to 4.4 min (186 atoms, 6 k-points, bands at 14 k-points, cell with vacuum) on 16 vCPUs (AMD EPYC), summing to 6.6 min.", "HSE06 single point (62 atoms, 15 k-points): 34 s on 32 vCPUs (AMD EPYC).", "HSE06 single point, 2 runs (cell with vacuum): 64 s (62 atoms, 6 k-points) and 95 s (124 atoms, 2 k-points) on 16 vCPUs (AMD EPYC).", "Together these used 38 vCPU-hours and 20 s of an H100.", "These runs were for 8 cuts of its faces together."]}}